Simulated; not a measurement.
{"formula": "TlOCl", "space_group": "Pmmn", "property": "effective masses", "method": {"name": "r²SCAN+rVV10 without spin–orbit coupling or phonons, as the bare bands' conductivity masses, averaged over each edge's carriers at 300 K", "program": "The DFT code and BoltzTraP2 26.3.1"}, "notes": ["The layers lie in the ab plane.", "A carrier's mass is the harmonic mean over directions.", "The distance to the next band is the least at one k-point, among the states within 0.1 eV of the edge.", "Coordinates of k are in the reciprocal axes of the conventional cell."], "caution": "Some of these results are doubtful; see the notes after them.", "structure": {"origin_choice": 2, "cell": {"a": 3.683, "b": 4.201, "c": 8.101}, "sites": [["Tl", "2a", 0.25, 0.25, 0.1316], ["Cl", "2b", 0.25, 0.75, 0.6414], ["O", "2b", 0.25, 0.75, 0.0454]], "relaxed_in": "r²SCAN+rVV10", "starting_structure": "a calculated one, made by putting other elements into a structure from the Materials Project or the Crystallography Open Database and relaxing it with the learned potential PET-OMat"}, "values": {"electron_mass_mₑ": 0.28, "electron_masses_by_direction_mₑ": {"along a": 0.24, "along b": 0.28, "along c": 0.35}, "electron_mass_within_layers_mₑ": 0.26, "electron_density_of_states_mass_mₑ": 0.28, "effective_density_of_conduction_states_at_300_K_per_cm3": 3.7e+18, "conduction_bottom_at": "Γ", "distance_to_the_next_conduction_band_eV": 2.37, "hole_mass_mₑ": 2.1, "hole_masses_by_direction_mₑ": {"along b": 0.93, "along a": 3.4, "along c": 20}, "hole_mass_within_layers_mₑ": 1.5, "hole_density_of_states_mass_mₑ": 7.1, "effective_density_of_valence_states_at_300_K_per_cm3": 4.8e+20, "valence_top_at": "zone-boundary point k = (0.5, 0.5, 0)", "distance_to_the_next_valence_band_eV": 0.0}, "ground_state": {"method": "r²SCAN+rVV10", "program": "dft", "energy_above_hull_meV_per_atom": 0, "magnetic_order": "none"}, "notes_on_the_results": {"notes": ["Two bands meet at the valence top, to within 5 meV.", "The gap of these bands, 1.08 eV, is well under HSE06's with spin–orbit coupling, 1.87, so a light band's mass is probably too light.", "The remaining notes are on the crystal's structure and ground state.", "Learned potentials relaxed some other structures of this formula and put them higher, and DFT didn't calculate them, so one may still be lower.", "At its size, the gap in r²SCAN+rVV10 is typically 20 to 40% too narrow, by our tests, and can be under half the real one."], "on_the_method": {"known_error": "These bands' gap is far from HSE06's, which our tests don't cover, and a light band's mass can then be off by a factor of two or more."}}, "run_times": {"this_property": ["r²SCAN+rVV10 single point with band energies, 3 runs (6 atoms, 72 k-points): from 6 s (bands at 1 k-point) to 9 s (bands at 144 k-points) on 4 vCPUs, summing to 24 s.", "r²SCAN+rVV10 single point with band energies, 4 runs (6 atoms, 72 k-points): from 5 s to 6 s (both of those: bands at 320 k-points) on 16 vCPUs, summing to 23 s.", "BoltzTraP2, band interpolation and Boltzmann transport (6 atoms, 4 bands, 736 irreducible k-points): 51 s on 4 vCPUs (AMD EPYC).", "Together these used 11 vCPU-minutes."]}}